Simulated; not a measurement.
{"formula": "Li2GeSe3", "space_group": "Cc", "property": "effective masses", "method": {"name": "r²SCAN without spin–orbit coupling or phonons, as the bare bands' conductivity masses, averaged over each edge's carriers at 300 K", "program": "The DFT code and BoltzTraP2 26.3.1", "known_error": "In our tests against HSE06 with spin–orbit coupling, r²SCAN's mean masses were 8% off for the electrons of 12 semiconductors and 13% off for the holes of nine, which were mostly too light."}, "notes": ["A carrier's mass is the harmonic mean over directions.", "The distance to the next band is the least at one k-point, among the states within 0.1 eV of the edge.", "The remaining notes are on the crystal's structure and ground state.", "The gap in r²SCAN is typically 20 to 30% too narrow, by our tests."], "caution": "The crystal's structure or ground state is in some doubt; see the notes after the results.", "structure": {"cell": {"a": 12.416, "b": 7.095, "c": 7.492, "beta": 120.64}, "sites": [["Li", "4a", 0, 0.0592, 0], ["Li", "4a", 0.1761, 0.414, 0.5655], ["Ge", "4a", 0.3198, 0.0763, 0.0231], ["Se", "4a", 0.1398, 0.1014, 0.3926], ["Se", "4a", 0.3002, 0.395, 0.9497], ["Se", "4a", 0.4517, 0.0661, 0.404]], "relaxed_in": "r²SCAN", "starting_structure": "a calculated one from the Open Quantum Materials Database"}, "values": {"electron_mass_mₑ": 0.57, "electron_masses_by_direction_mₑ": {"at 14° from c": 0.26, "at 14° from the normal to the bc plane": 0.92, "along b": 3.9}, "electron_density_of_states_mass_mₑ": 0.79, "effective_density_of_conduction_states_at_300_K_per_cm3": 1.8e+19, "conduction_bottom_at": "Γ", "distance_to_the_next_conduction_band_eV": 0.59, "hole_mass_mₑ": 0.93, "hole_masses_by_direction_mₑ": {"at 11° from c": 0.38, "at 11° from the normal to the bc plane": 2.4, "along b": 5.0}, "hole_density_of_states_mass_mₑ": 1.5, "effective_density_of_valence_states_at_300_K_per_cm3": 4.7e+19, "valence_top_at": "Γ", "distance_to_the_next_valence_band_eV": 0.17}, "ground_state": {"method": "r²SCAN", "program": "dft", "energy_above_hull_meV_per_atom": 1, "magnetic_order": "none"}, "notes_on_the_results": {"notes": ["The remaining notes are on the crystal's structure and ground state.", "Learned potentials relaxed some other structures of this formula and put them higher, and DFT didn't calculate them, so one may still be lower."]}, "run_times": {"this_property": ["r²SCAN single point with band energies (12 atoms, 36 k-points, bands at 56 k-points): 19 s on 4 vCPUs (Intel Xeon).", "r²SCAN single point with band energies, 5 runs (12 atoms, 36 k-points): from 18 s (bands at 173 k-points) to 62 s (bands at 320 k-points) on 16 vCPUs (Intel Xeon), summing to 3.0 min.", "BoltzTraP2, band interpolation and Boltzmann transport (12 atoms, 5 bands, 738 irreducible k-points): 31 s on 4 vCPUs (Intel Xeon).", "Together these used 51 vCPU-minutes."]}}